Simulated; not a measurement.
{"formula": "Cs3Ba2CeO6", "space_group": "C2/m", "property": "orbital make-up of the electronic states", "method": {"name": "r²SCAN, with Löwdin's projections of the states", "program": "our DFT code", "known_error": "In our tests on 61 crystals, our DFT code and VASP agreed within 0.05 eV on a centre and 1 point on a share nine times in ten, but another choice of orbitals often changes a share by 10 to 60% of itself, and typically moves a centre by 0.1 eV, or by 0.3 for an early metal's d and 0.7 for a metal's p."}, "notes": ["Our DFT code projects the states on free atoms' orbitals, made orthogonal by Löwdin's method, and our own script averages over energy, so counts and shares are approximate.", "A shell's centre is the mean energy of the middle 80% of its filled states, over all its element's atoms, and its marks are the means around their 10% and 90% points. Its count includes its share of the bonds, so a formally empty shell has one too.", "What a shell has below the lowest energy that is counted, as in the 2s bands of N, O and F, is left out, so its count can be short.", "Energies are from the Fermi level, and states are counted down to −12 eV, or −17 for Cs 5p and Ba 5p. A shell may have gaps between its marks, so its centre is a mean and needn't be a level. Weight in a distant band can pull a mark far out, and the centre too.", "Densities of states are of both spins, and are converged to about 5%, except beside narrow peaks and in dips. Those at the Fermi level are averaged over about 0.1 eV, so beside a steep edge they take in its tail.", "The empty d shell of Cs isn't projected on, though those of Ca, Sr and Ba are. So the other atoms' figures take in part of that weight, and can read up to about a fifth higher than they would beside one of those three.", "The rest of the states lies in shells that aren't named, such as most elements' outer s, or in no orbital, as between the atoms. Most metals' empty p shells aren't projected on, so their neighbours' counts and shares take in part of that weight.", "The empty d shell of Ba is projected on for the shares, and not for the counts.", "The d shells of Ba and Ce are wide enough to take in part of the neighbours' states, so their weight in the filled states and at the Fermi level can be too high.", "These states are calculated without spin–orbit coupling, which would split Ba 5p, Ce 4f and Cs 5p.", "The remaining notes are on the crystal's structure and ground state.", "r²SCAN leaves the 4f electron of trivalent Ce at the Fermi level, which can make an insulator a metal. A partly filled 4f shell has several states in r²SCAN, and a calculation can end in one that is up to 0.1 eV per atom above the lowest.", "Without a U, r²SCAN can turn an insulating oxide or halide with moments into a metal.", "r²SCAN can give a metal moments that are too large, or that the real one lacks, and can choose the wrong order."], "caution": "The crystal's structure or ground state is in some doubt; see the notes after the results.", "structure": {"cell": {"a": 6.738, "b": 11.575, "c": 7.198, "beta": 108.5}, "sites": [["Cs", "2a", 0, 0, 0], ["Cs", "4g", 0, 0.3336, 0], ["Ba", "4h", 0, 0.1657, 0.5], ["Ce", "2d", 0, 0.5, 0.5], ["O", "4i", 0.2733, 0, 0.6844], ["O", "8j", 0.2018, 0.358, 0.6788]], "relaxed_in": "r²SCAN", "starting_structure": "a calculated one from the Alexandria database"}, "values": {"filled_shells": {"Cs 5p": {"electrons_per_atom": 5.9, "centre_eV": -7.81, "lower_mark_eV": -8.6, "upper_mark_eV": -7.3}, "Ba 5p": {"electrons_per_atom": 5.9, "centre_eV": -10.61, "lower_mark_eV": -10.9, "upper_mark_eV": -9.8}, "Ce 5d": {"electrons_per_atom": 1.6, "centre_eV": -1.59, "lower_mark_eV": -3.6, "upper_mark_eV": -0.9}, "Ce 4f": {"electrons_per_atom": 0.9, "centre_eV": -0.54, "lower_mark_eV": -1.1, "upper_mark_eV": -0.1}, "O 2p": {"electrons_per_atom": 5.1, "centre_eV": -0.9, "lower_mark_eV": -1.8, "upper_mark_eV": -0.2}}, "states_at_the_fermi_level_per_eV_per_atom": 0.78, "mean_states_per_eV_per_atom_in_ranges_from_the_fermi_level": {"−1.5 to 0 eV": 1.54, "−0.3 to 0 eV": 1.36, "0 to 0.3 eV": 0.29, "0 to 1.5 eV": 0.058}, "shares_at_the_fermi_level_percent": {"O 2p": 86, "Ce 4f": 5, "Ba 5d": 2, "the rest": 7}, "states_at_the_fermi_level_per_eV_per_atom_of_its_element": {"Ba 5d": 0.078, "Ce 5d": 0.026, "Ce 4f": 0.48, "O 2p": 1.34}}, "ground_state": {"method": "r²SCAN", "program": "our DFT code", "energy_above_hull_meV_per_atom": 47, "magnetic_order": "ferromagnetic", "kind_of_order_is_decided_in_this_method": false}, "repeats": [{"of": "the analysis of the shells", "report": ["Our own script projected VASP's r²SCAN states of our DFT code's structure on free atoms' orbitals, made orthogonal by Löwdin's method, so counts and shares are approximate.", "Filled states per atom, of the shells that this analysis covers, with their centre, and in brackets their mean energies around the 10% and the 90% mark: Cs 5p, 5.9 electrons at −7.81 eV (−8.64 to −7.29); Ba 5p, 5.9 electrons at −10.61 eV (−10.92 to −9.80); Ce 5d, 1.5 electrons at −1.59 eV (−3.65 to −0.89); Ce 4f, 1.0 electrons at −0.54 eV (−1.12 to −0.12); O 2p, 5.1 electrons at −0.90 eV (−1.81 to −0.22).", "Energies are from the Fermi level, and states are counted down to −12 eV, or −17 for Cs 5p and Ba 5p. A shell may have gaps between its marks, and a little weight in a distant band can pull either one far out. The d shell of Ce is wide enough to take in part of its neighbours' states, so its count can be too high."]}, {"of": "the analysis of the Fermi level", "report": ["Our own script projected VASP's r²SCAN states of our DFT code's structure on free atoms' orbitals, made orthogonal by Löwdin's method, so counts and shares are approximate.", "States at the Fermi level, per eV and per atom of each element: Ba 5d 0.077, Ce 5d 0.028, Ce 4f 0.484 and O 2p 1.327. So the states there are 2% Ba 5d, 5% Ce 4f, 85% O 2p and 7% in other orbitals.", "All the states, of both spins, per eV and atom: 0.777 at the Fermi level. Below it they average 1.359 over 0.3 eV and 1.548 over 1.5 eV, and above it 0.278 and 0.056.", "Within 1.5 eV of the Fermi level, and averaged over about 0.1 eV, that density is highest (2.25) at −0.40 eV, and stays above half of that from −1.33 to −0.08 eV. It is lowest (0.000) at the upper end of that range.", "The empty d shell of Cs isn't projected on, though those of Ca, Sr and Ba are. So the other atoms' figures take in part of that weight, and can read up to about a fifth higher than they would beside one of those three."]}], "notes_on_the_results": {"notes": ["Within 1.5 eV of the Fermi level the density of states, per eV and atom and averaged over about 0.1 eV, is highest (2.24) at −0.40 eV. It stays above half of that from −1.33 to −0.08 eV. Within 1.5 eV of the Fermi level it is lowest (0.000) at +1.45 eV.", "The remaining notes are on the crystal's structure and ground state.", "The magnetic order is undecided, since a rougher run with opposed spins, which are slight within the atomic spheres, ended near or below parallel spins and wasn't followed up.", "The ground state's Fermi level lies about 0.2 eV below a gap of about 2.5 eV, with 1 hole between them for every 12 atoms."]}, "run_times": {"this_property": ["Our DFT code, r²SCAN single point with density of states, 2 runs (12 atoms, 245 k-points, 1,440-point k-mesh for the density of states, spin-polarised): 2.6 to 2.8 min each on 16 vCPUs (Intel Xeon).", "Of these, the runs added for the analysis of the shells (methods run: r²SCAN) used 41 vCPU-minutes.", "Of these, the runs added for the analysis of the Fermi level (methods run: r²SCAN) used 44 vCPU-minutes.", "A calculation may also rest on runs that weren't added for it."]}}